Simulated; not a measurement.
{"formula": "La6CoNiSn2", "space_group": "I4/mmm", "property": "Mössbauer parameters", "of": {"nucleus": "119Sn"}, "method": {"name": "r²SCAN", "program": "dft", "known_error": "In our tests its isomer shifts missed 27 measured ones by 0.12 mm/s on average, and its splittings were typically a quarter off, and too large for tin(II)."}, "notes": ["The parameters are for atoms at rest. Velocities are for the γ ray of 23.87 keV. The splitting has the sign of eQVzz, for the excited level's tabulated quadrupole moment Q of −132 mb (Stone, IAEA, INDC(NDS)-0833, 2021).", "The isomer shift is against CaSnO₃ or SnO₂, from the density at the nucleus by a straight line that is fitted to the measured shifts of 27 sites. How well it ranks similar crystals hasn't been tested.", "Spin–orbit coupling is left out, which can move the gradients at and beside Sn. In our tests it moved some heavy elements' by next to nothing, and Bi's in Bi₂Se₃ by over half.", "The remaining notes are on the crystal's structure and ground state.", "r²SCAN puts the magnetic metals Cr, Fe and Co too low in energy beside many of their compounds, so one that has been made can seem unstable, most of all where that element is among its competing phases."], "values": {"sites": {"Sn": {"isomer_shift_mm_per_s": 1.82, "quadrupole_splitting_mm_per_s": -0.1, "Vzz_1e21_V_per_m2": 1.23, "asymmetry": 0, "Vzz_axis": "along c"}}}, "structure": {"cell": {"a": 7.501, "c": 10.824}, "sites": [["La", "4e", 0, 0, 0.2672], ["La", "8h", 0.2373, 0.2373, 0], ["Co", "2a", 0, 0, 0], ["Ni", "2b", 0, 0, 0.5], ["Sn", "4d", 0, 0.5, 0.25]], "relaxed_in": "r²SCAN", "starting_structure": "a calculated one from the Alexandria database"}, "ground_state": {"method": "r²SCAN", "program": "dft", "energy_above_hull_meV_per_atom": 53, "magnetic_order": "none"}, "notes_on_the_results": {"notes": ["By Löwdin's projections, Sn's valence shell holds 1.48 s and 3.24 p electrons, of which the p orbital along the axis of Vzz holds 1.07 electrons, and the two across it 1.08 each on average. These counts move charge from anions to cations, so they compare only between sites with like neighbours, and to about 0.03 electron. In our tests an imbalance of under 0.2 electron followed the gradient poorly. In a few test crystals an s electron was worth about +3.6 mm/s of shift, and a p electron −0.4."]}, "run_times": {"this_property": ["r²SCAN single point with electric field gradients, 2 runs (10 atoms): 16 s (600 k-points) and 26 s (11×11×11 k-mesh) on 16 vCPUs (AMD EPYC).", "r²SCAN single point (10 atoms, 7×7×7 k-mesh): 39 s on 4 vCPUs (AMD EPYC).", "Together these used 14 vCPU-minutes."]}}